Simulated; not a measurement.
{"formula": "SrSnTeO6", "space_group": "P312", "property": "point defect", "of": {"defect": "Al on Sn's site"}, "method": {"name": "DD-RSH-CAM supercell at one k-point, with the atoms held where r²SCAN left them after a search in PBEsol, and corrected for its size", "program": "VASP 6.6.1, with our DFT code for the band gap and the permittivities, and pydefect 0.10.1 for the correction", "known_error": "Four deep acceptors' levels were 0.4 to 1.2 eV deeper than measured."}, "notes": ["Charges from +3 to −1 were calculated, in a supercell of 72 atoms whose images lie 10.6 Å apart. There, at one mean-value k-point, away from Γ, VASP relaxed 18 defect structures with PBEsol, and then, with r²SCAN, the best at each charge that the defect held. A relaxation stops, often at its first step in the second functional, once it is predicted to gain under 4 meV more in the first or 8 meV in the second, and that gain is counted. One that runs out of steps may have up to 50 meV left. The size correction (after Kumagai and Oba) uses a static permittivity of 7.1 to 9.5 by axis.", "VASP then ran DD-RSH-CAM on three of the defect's structures and on the perfect cell, with the atoms held. Those are the states that were stable in r²SCAN or might become so, and the hybrid hasn't tested any other charge. The valence-band top is the perfect cell's highest level, moved by r²SCAN's step from its k-point to the true top, and the gap of 6.6 eV is DD-RSH-CAM's by our DFT code. These values leave out spin–orbit coupling, which hardly changes the ground state's gap. DD-RSH-CAM's share of exact exchange falls from 100% at short range to 31% at long range, which is the inverse of the crystal's electronic permittivity, and is half way between at 0.3 Å.", "Only the nearest neighbours are listed, so longer bonds may be left out.", "In our tests on nine oxides of Zn, Cd or main-group metals, DD-RSH-CAM's gap was always wider than the measured one, by 0.7 eV on average. So this gap may be too wide, and levels may lie nearer one edge or both than is given.", "The remaining notes are on the crystal's structure and ground state.", "The gap in r²SCAN is typically 20 to 30% too narrow, by our tests."], "caution": "Some of these results are doubtful; see the notes after them.", "values": {"host_band_gap_eV": 6.64, "stable_charges": [0, -1], "further_charges_may_be_stable": true, "transition_levels": [{"charges": "0/-1", "above_valence_band_eV": 2.86, "below_conduction_band_eV": 3.78}]}, "structure": {"cell": {"a": 5.319, "c": 5.368}, "sites": [["Sr", "1a", 0, 0, 0], ["Sn", "1d", "1/3", "2/3", 0.5], ["Te", "1f", "2/3", "1/3", 0.5], ["O", "6l", 0.3847, 0.0186, 0.705]], "relaxed_in": "r²SCAN", "starting_structure": "a calculated one, made by putting other elements into a structure from the Materials Project or the Crystallography Open Database and relaxing it with the learned potential PET-OMat"}, "ground_state": {"method": "r²SCAN", "program": "our DFT code", "energy_above_hull_meV_per_atom": 0, "magnetic_order": "none"}, "notes_on_the_results": {"notes": ["As the Fermi level rises through the gap, the defect's charge goes from 0 to −1. (0/−1) lies 2.86 eV above the valence-band top and 3.78 eV below the conduction-band bottom. No positive state was found to be stable in the gap (but no starting structure put a second hole into the first one's distortion).", "Counting from the valence-band top, the study from r²SCAN's energies, in HSE06's gap of 4.6 eV, has (0/−1) at 1.86 eV. That puts (0/−1) 2.73 eV below HSE06's conduction-band bottom. That study's energy at a charge of 0 isn't plain r²SCAN's, whose self-interaction tends to spread a carrier. The trapped hole's energy is taken from its orbital, as calculated in the same structure without that carrier.", "At a charge of −1, it has 6 O at 1.94 Å, where Sn had 6 O at 2.07 Å. At a charge of 0, with one unpaired electron and 89% of the atoms' spin on two O, it has 6 O at 1.88 to 1.98 Å, where Sn had 6 O at 2.07 Å.", "At a charge of 0, DD-RSH-CAM leaves a force of 1.0 eV/Å, net of any in the perfect cell, on an atom, so that state might gain up to some tenths of an eV by relaxing. With self-interaction taken out, the study in r²SCAN traps a hole 1.86 eV from the valence-band top, at a charge of 0. Methods can differ by half an eV or more on such a carrier, even on one structure.", "At a charge of +1, r²SCAN's own state would be stable. It is left out, since this method can't put a further hole's energy on the same footing as the trapped first one's, so the defect may well turn positive."]}, "run_times": {"this_property": ["Our DFT code, r²SCAN DFPT permittivity and Born charges with their ground state (9 atoms, 81 k-points, further k-points of its own for the field's response): 18 s on 4 vCPUs (AMD EPYC 9R45).", "Our DFT code, RPA@r²SCAN dielectric matrix at one q-point with its ground state (9 atoms, 3 k-points, 1,180 empty bands, 150 eV screening cutoff): 15 s on 16 vCPUs (Intel Xeon).", "Our DFT code, DD-RSH-CAM single point (9 atoms, 4×4×4 k-mesh): 12 s on 16 vCPUs (AMD EPYC).", "Our DFT code, DD-RSH-CAM's screened stand-in single point with band energies (9 atoms, 4×4×4 k-mesh, bands at 1 k-point): 23 s on 16 vCPUs (Intel Xeon).", "Our DFT code, r²SCAN single point (9 atoms, 81 k-points): 8 s on 4 vCPUs (AMD EPYC).", "Our DFT code, HSE06 single point with band energies (9 atoms, 4×4×4 k-mesh, bands at 1 k-point): 14 s on 16 vCPUs (Intel Xeon).", "Our DFT code, r²SCAN single point with band energies (9 atoms, 6×6×6 k-mesh, bands at 4 k-points): 16 s on 4 vCPUs (Intel Xeon Platinum 8259CL).", "Our DFT code, r²SCAN DFPT Γ-point phonons, permittivity and Born charges with their ground state (9 atoms, 81 k-points, further k-points of its own for the field's response): 53 s on 4 vCPUs (Intel Xeon 6975P-C).", "pydefect, finite-size charge corrections, 28 runs: 2 to 3 s each on 4 vCPUs (AMD EPYC), summing to 71 s.", "Its runs, timed or not, include those on the perfect crystal, and the semilocal search for the defect's structures."]}}